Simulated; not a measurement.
{"formula": "FeCoP", "space_group": "Pnma", "property": "magnetic moments under pressure", "method": {"name": "r²SCAN, from cells of slightly less and more volume with the shape and atoms relaxed, at 0 K", "program": "dft", "known_error": "In our tests of r²SCAN on three strongly magnetic metals, the net moment's fall with pressure was within 12% of the measured one in two of them, but three times too small in YFe₂, and in 29 crystals whose d ln m/d ln V was 1 or more, another meta-GGA found no magnetic order in half, and typically differed by a factor of two in the rest."}, "notes": ["The remaining notes are on the crystal's structure and ground state.", "r²SCAN can give a metal moments that are too large, or that the real one lacks, and can choose the wrong order."], "values": {"log_moment_slope_with_log_volume": 1.2, "hydrostatic_bulk_modulus_GPa": 182}, "structure": {"cell": {"a": 5.761, "b": 3.473, "c": 6.454}, "sites": [["Fe", "4c", 0.035, 0.25, 0.1608], ["Co", "4c", 0.1389, 0.25, 0.5655], ["P", "4c", 0.2613, 0.25, 0.8775]], "relaxed_in": "r²SCAN", "starting_structure": "a calculated one from the Materials Project"}, "ground_state": {"method": "r²SCAN", "program": "dft", "energy_above_hull_meV_per_atom": 0, "magnetic_order": "ferromagnetic"}, "notes_on_the_results": {"notes": ["With 2% less and more volume (steps of 0.02 in ln V), and the shape and atoms relaxed, in the same magnetic order, the pressure changes by +3.99 and −3.28 GPa, which is a bulk modulus of 182 GPa. Each 1% of volume changes a by 0.59%, b by 0.27% and c by 0.14%.", "The integral of the spin density's size, which is 0.90 μB per atom, changes by −2.06% when squeezed and by +2.76% when stretched, so d ln m/d ln V is 1.20. The net moment changes by −0.017 and +0.020 μB per formula unit."]}, "run_times": {"this_property": ["r²SCAN relaxation in a fixed cell, 8 runs (12 atoms, 720 k-points, spin-polarised): from 29 s (2 steps) to 52 s (4 steps) on 16 vCPUs (AMD EPYC), summing to 5.8 min."]}}